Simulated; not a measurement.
{"formula": "Fe(H2PO2)3", "space_group": "R-3", "property": "a calculation that gave no result", "of": {"calculation": "magnetocrystalline anisotropy", "settings": {"functional": "r2SCAN", "self-consistent": false}}, "method": {"name": "magnetocrystalline anisotropy, for the crystal as relaxed in r²SCAN+rVV10", "program": "dft"}, "notes": ["The remaining notes are on the crystal's structure and ground state.", "Without a U, the gap in r²SCAN+rVV10 of a compound with moments on an open d shell can be several times too narrow.", "r²SCAN+rVV10 can choose the wrong magnetic order, or give one to a crystal that really has none."], "structure": {"cell": {"a": 10.761, "c": 9.707}, "sites": [["Fe", "3a", 0, 0, 0], ["Fe", "3b", 0, 0, 0.5], ["H", "18f", 0, 0.3409, 0.4187], ["H", "18f", 0.0698, 0.5049, 0.9046], ["P", "18f", 0.0129, 0.8057, 0.2461], ["O", "18f", 0.0432, 0.1702, 0.6182], ["O", "18f", 0.0538, 0.1739, 0.8839]], "relaxed_in": "r²SCAN+rVV10", "starting_structure": "a measured one from the Crystallography Open Database"}, "ground_state": {"method": "r²SCAN+rVV10", "program": "dft", "energy_above_hull_meV_per_atom": 107, "magnetic_order": "ferrimagnetic"}, "notes_on_the_results": {"notes": ["The anisotropy is not settled, since spin–orbit coupling cants the spins or mixes the levels too strongly for second variation to hold. Second variation gives K = 447.68 MJ/m³, which isn't given as a value. Spin–orbit coupling is added to the collinear state by second variation. In r²SCAN the spin moments within atomic spheres are Fe1 4.01, Fe2 −4.02, O1 −0.07, O2 0.07 μB. Without spin–orbit coupling, and on a rough k-mesh, the gap is about 2.2 eV. The finest k-mesh has 432 points, with 178 empty bands and a smearing of 0.05 eV.", "The remaining notes are on the crystal's structure and ground state.", "Its volume ends 8% smaller than in the measured structure from which it began. The calculation leaves out thermal and zero-point expansion.", "Its opposed Fe moments are equal, as in an antiferromagnet, and it counts as ferrimagnetic only because no symmetry relates their sites."]}, "run_times": {"this_calculation": ["r²SCAN single point with force-theorem magnetic anisotropy, 2 runs (32 atoms, 54 k-points, spin-polarised): 28 s and 68 s (432-point k-mesh for the non-self-consistent bands) on 16 vCPUs (AMD EPYC).", "pymatgen, Ewald sums of magnetic dipoles: 1 s on 4 vCPUs (AMD EPYC).", "Together these used 26 vCPU-minutes."]}}